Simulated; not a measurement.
{"formula": "Y4N2Te3", "space_group": "C2/m", "property": "relaxed structure and formation energy", "method": {"name": "r²SCAN+rVV10", "program": "dft"}, "notes": ["A learned potential took the relaxation's first steps, and DFT finished it. No distortion of lower symmetry was looked for, except any that an order of spins or orbitals brings, so the crystal may be unstable against one.", "The values with spin–orbit coupling rest on a further run, with no atom moved. All the others leave it out.", "The hull is built from a list of measured and predicted phases of these elements, in the same method. Most of those were relaxed by a learned potential and then loosely by DFT, which in a few left the potential's cell as it was.", "In our tests the cohesive energies of 22 transition metals missed by 0.4 eV per atom on average, and a compound carries its elements' errors in proportion.", "A label such as Y1 counts that element's sites, in the structure's order.", "Without spin–orbit coupling, a narrow gap in r²SCAN+rVV10 of a compound of Sb, Te, Hg or Tl can be too wide as well as too narrow."], "caution": "Some of these results are doubtful; see the notes after them.", "structure": {"cell": {"a": 16.437, "b": 4.066, "c": 7.247, "beta": 104.84}, "sites": [["Y", "4i", 0.2109, 0, 0.1483], ["Y", "4i", 0.4299, 0, 0.2266], ["N", "4i", 0.3188, 0, 0.0089], ["Te", "2a", 0, 0, 0], ["Te", "4i", 0.1427, 0, 0.5426]], "relaxed_in": "r²SCAN+rVV10", "before_relaxation": {"source": "a calculated one from the Alexandria database", "space_group": "C2/m", "cell": {"a": 16.576, "b": 4.009, "c": 8.264, "beta": 117.66}, "sites": [["Y", "4i", 0.222, 0, 0.1311], ["Y", "4i", 0.4596, 0, 0.2439], ["N", "4i", 0.3234, 0, 0.0243], ["Te", "2a", 0, 0, 0], ["Te", "4i", 0.1235, 0, 0.5581]]}}, "values": {"formation_energy_eV_per_atom": -1.757, "energy_above_hull_meV_per_atom": 87, "cohesive_energy_eV_per_atom": 5.59, "band_gap_eV": 0.77, "gap_is_direct": false, "least_direct_gap_eV": 0.79, "density_g_per_cm3": 5.44, "volume_Å3_per_atom": 26.01, "magnetic_order": "none", "formation_energy_with_spin_orbit_eV_per_atom": -1.752, "band_gap_with_spin_orbit_eV": 0.73, "least_direct_gap_with_spin_orbit_eV": 0.75, "dimensions_of_bonding": 3, "is_polar": false, "nearest_neighbours_Å": {"Y–N": 2.09, "Y–Te": 3.02}, "neighbours": {"Y1": "3 N (1 at 2.25 and 2 at 2.32 Å), 4 Te (1 at 3.33, 1 at 3.36 and 2 at 3.49 Å) and 3 Y (2 at 3.44 and 1 at 3.50 Å)", "Y2": "1 N at 2.09 Å and 4 Te (2 at 3.02 and 2 at 3.06 Å) [YNTe₄ square pyramid]", "N": "4 Y (1 at 2.09, 1 at 2.25 and 2 at 2.32 Å)", "Te1": "6 Y (4 at 3.02 and 2 at 3.36 Å)", "Te2": "5 Y (2 at 3.06, 1 at 3.33 and 2 at 3.49 Å)"}, "lowest_mixture_of_other_formulas": [{"formula": "Y3NTe3", "space_group": "P2_1/c", "share_of_atoms": 0.778, "formation_energy_eV_per_atom": -1.789, "structure_is_from": "the Materials Project"}, {"formula": "YN", "space_group": "Fm-3m", "share_of_atoms": 0.222, "formation_energy_eV_per_atom": -2.035, "structure_is_from": "the Materials Project"}], "energy_above_that_mixture_meV_per_atom": 87}, "notes_on_the_results": {"notes": ["The crystal's relaxation moved far from the starting structure.", "Through its 3 N and 4 Te, Y1 shares a face with 1 Y, edges with 8 Y, and corners with 7 Y. Through its 1 N and 4 Te, Y2 shares a face with 1 Y, edges with 5 Y, and corners with 8 Y (Y–Te–Y 109 to 180°).", "The formation energy is relative to hcp Y (ferromagnetic in r²SCAN+rVV10, unlike the real metal; the moments lower that metal by about 40 meV per Y atom), N₂ molecules and trigonal Te.", "Another structure of this formula, one built by analogy with a form of Dy₄N₂Te₃, in space group P2_1/c, lies 86 meV per atom below the crystal. That structure has a formation energy of −1.843 eV per atom and 25.8 Å³ per atom, and is listed with 36 atoms in its primitive cell. On its own mesh of k-points, that structure's gap is 1.9 eV in r²SCAN+rVV10.", "No moments survive from a start with parallel spins.", "The band gap is indirect, from a point near k = (0.6, 0, 0.41) to the zone-boundary point k = (1, 0, −0.5). At their nearest, the two edges' k-points lie 0.20 Å⁻¹ apart. The least direct gap lies at the zone-boundary point k = (1, 0, −0.5). Here k is in the reciprocal axes of the conventional cell."], "on_the_method": {"known_error": "On compounds with a large volume per atom in our tests, it missed measured formation enthalpies by 0.06 eV per atom and volumes by 1.7% on average. Its competing phases and elements may have used any of our builds. Put on one zero, their energies agreed within 0.13 meV per atom in nine of ten, but about one magnetic run in fifty ended in another state."}}, "run_times": {"relaxation_and_ground_state": ["The learned potential PET-MAD, first guess at the structure, which DFT may not use (9 atoms): 14 s on 4 vCPUs (AMD EPYC).", "r²SCAN+rVV10 single point, 2 runs (9 atoms): 11 s (60 k-points) and 20 s (48 k-points, spin-polarised) on 4 vCPUs (Intel Xeon).", "r²SCAN+rVV10 single point, 2 runs (9 atoms): 6 s (192 k-points) and 7 s (200 k-points) on 16 vCPUs (Intel Xeon).", "r²SCAN+rVV10 relaxation, 2 runs (9 atoms, 80 k-points): 10 s (2 steps) and 20 s (10 steps) on 16 vCPUs (Intel Xeon).", "r²SCAN+rVV10 single point with band energies, 2 runs (9 atoms, 120 k-points): 11 s (bands at 28 k-points) and 14 s (bands at 174 k-points) on 16 vCPUs (Intel Xeon).", "r²SCAN+rVV10+SOC single point with band energies (9 atoms, 60 k-points, bands at 11 k-points): 8 s on 16 vCPUs (AMD EPYC).", "Together these used 23 vCPU-minutes."]}}